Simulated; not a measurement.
{"formula": "CoRhF6", "space_group": "P-1", "property": "infrared spectrum", "method": {"name": "r²SCAN+U (U = 2.3 eV on Co), from the harmonic vibrations at Γ and the Born charges, with those charges from Berry phases, and with the electronic permittivity in HSE06", "program": "dft", "known_error": "In our tests of r²SCAN on 200 measured infrared and Raman lines of 41 crystals, half of the frequencies were within 1.6% and nine in ten within 7%, soft ones worst, but no intensity was compared with a measurement; none of those tests was on a magnet."}, "notes": ["By symmetry, the optical modes are 9Ag, seen in Raman spectra alone; and 12Au, seen in infrared spectra alone.", "Only a few kinds of bond are examined in naming a mode's motion, so it may also stretch others.", "The lines are at their harmonic, transverse frequencies. Stability away from Γ wasn't calculated. Intensities are areas, averaged over directions and for a mole of the formula as it's written. A relative one has the largest as 100, and is null where symmetry forbids the line. Only the main shares of the kinetic energy are given.", "The remaining notes are on the crystal's structure and ground state.", "r²SCAN+U can choose the wrong magnetic order, or give one to a crystal that really has none.", "With a U, an order of the d orbitals can distort a crystal far more than it really does."], "caution": "Some of these results are doubtful; see the notes after them.", "structure": {"cell": {"a": 4.939, "b": 4.99, "c": 5.335, "alpha": 62.79, "beta": 62.55, "gamma": 60.72}, "sites": [["Co", "1a", 0, 0, 0], ["Rh", "1h", 0.5, 0.5, 0.5], ["F", "2i", 0.1134, 0.7377, 0.7444], ["F", "2i", 0.2597, 0.5972, 0.2551], ["F", "2i", 0.3981, 0.1069, 0.7483]], "relaxed_in": "r²SCAN+U (U = 2.3 eV on Co)", "starting_structure": "a calculated one from the Open Quantum Materials Database"}, "values": {"infrared_active_lines": 12, "strongest_line_cm-1": null}, "ground_state": {"method": "r²SCAN+U", "program": "dft", "energy_above_hull_meV_per_atom": 0, "magnetic_order": "antiferromagnetic", "kind_of_order_is_decided_in_this_method": false}, "notes_on_the_results": {"notes": ["In our tests HSE06's electronic permittivity was 5% below the measured one in MnO, and 7 to 25% below PBEsol+U's in four oxides. In r²SCAN+U the gap is only 0.29 eV, under the 0.3 eV that we ask of an infrared spectrum. So the spectrum's numbers are only as calculated, and none but the number of lines counts as a value.", "The second strongest line, at 574 cm⁻¹, is 96% as strong as the strongest, so a small error could make them change places.", "The Born charges, as means over directions and each element's atoms, are 2.19 for Co, 4.11 for Rh and −1.05 for F. A line's dipole needn't follow from the mean Born charges, since their principal values run from 1.15 to 2.88 for Co, from 3.10 to 4.93 for Rh and from −2.34 to −0.34 for F.", "The remaining notes are on the crystal's structure and ground state.", "The crystal's relaxation began in space group R-3 with 8 atoms in the primitive cell, and didn't keep that symmetry.", "The crystal has moments on Rh, which has no U, and in our tests on such compounds so narrow a gap in r²SCAN+U was typically a seventh of HSE06's.", "The ground state leaves out spin–orbit coupling, which is strong on Rh, and can change or remove the moments, and with them the order and any gap."]}, "run_times": {"this_property": ["r²SCAN+U finite-difference Γ-point phonons with their ground state (16 atoms, 200 k-points, spin-polarised): 11 min on 16 vCPUs (AMD EPYC).", "r²SCAN+U single point with Berry-phase polarisation, 25 runs (16 atoms, 280 k-points, spin-polarised): 25 to 94 s each on 16 vCPUs, summing to 27 min.", "HSE06 single point (16 atoms, 48 k-points, spin-polarised): 19 min on 16 vCPUs (AMD EPYC).", "HSE06 DFPT permittivity and Born charges with their ground state (16 atoms, 48 k-points, further k-points of its own for the field's response, spin-polarised): 14 min on 32 vCPUs (AMD EPYC).", "Together these used 23 vCPU-hours."]}}